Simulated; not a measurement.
{"formula": "AgRuF5", "space_group": "C2/c", "property": "lattice thermal conductivity", "of": {"temperature_K": 300}, "method": {"name": "harmonic phonons by finite displacements in r²SCAN", "program": "Our DFT code for the forces and phonopy 4.13 for the interpolation, with our own scripts for the force constants and sums", "known_error": "In our tests of r²SCAN, 11 of 136 crystals with a measured structure had an imaginary mode, and in 7 crystals whose lowest mode was at 20i to 73i cm⁻¹, VASP's lay within 9 cm⁻¹ of it."}, "notes": ["Wavevectors q are in the reciprocal axes of the conventional cell.", "The remaining notes are on the crystal's structure and ground state.", "r²SCAN can choose the wrong magnetic order, or give one to a crystal that really has none."], "caution": "The crystal's structure or ground state is in some doubt; see the notes after the results.", "structure": {"cell": {"a": 9.015, "b": 6.755, "c": 7.583, "beta": 111.43}, "sites": [["Ag", "4e", 0, 0.4711, 0.25], ["Ru", "4a", 0, 0, 0], ["F", "4e", 0, 0.0874, 0.25], ["F", "8f", 0.0519, 0.2776, 0.9847], ["F", "8f", 0.2158, 0.0645, 0.6117]], "relaxed_in": "r²SCAN", "starting_structure": "a calculated one from the Alexandria database"}, "values": {"conductivity_W_per_m_K": null}, "ground_state": {"method": "r²SCAN", "program": "our DFT code", "energy_above_hull_meV_per_atom": 15, "magnetic_order": "antiferromagnetic"}, "notes_on_the_results": {"notes": ["No conductivity was calculated, since the Boltzmann equation needs every phonon to be real.", "There are imaginary modes at 3 of the 6 wavevectors that were calculated. The lowest calculated mode is 43i cm⁻¹ at the zone-boundary point q = (1, 0, 0). It has 99% of its kinetic energy on F. F moves furthest. So the crystal would distort at 0 K, unless zero-point motion prevents it. Heat can make such a structure stable, which harmonic phonons can't show.", "The remaining notes are on the crystal's structure and ground state.", "The crystal lies 15 meV per atom above another structure of this formula, one built by analogy with a form of AgGeF₅, in space group C2/c too but with its atoms arranged differently.", "Without a U, the gap in r²SCAN of a compound with moments on an open d shell can be several times too narrow.", "The ground state leaves out spin–orbit coupling, which is strong on Ru, and can change or remove the moments, and with them the order and any gap."]}, "run_times": {"this_property": ["Our DFT code, r²SCAN single point, 108 runs (spin-polarised): from 27 s (14 atoms, 288 k-points) to 2.7 min (28 atoms, 144 k-points) on 16 vCPUs (AMD EPYC), summing to 3.1 h.", "Our DFT code, PBEsol+U single point, 4 runs (14 atoms, spin-polarised): from 11 s (30 k-points, light settings) to 17 s (48 k-points) on 4 vCPUs (AMD EPYC), summing to 56 s.", "Our DFT code, PBEsol+U single point, 2 runs (14 atoms, spin-polarised): 15 s (196 k-points) and 19 s (240 k-points) on 16 vCPUs (AMD EPYC).", "Our DFT code, PBEsol+U search for the lowest filling of the orbitals, 2 runs (14 atoms, spin-polarised, light settings): 8 s (12 k-points) and 45 s (16 k-points) on 4 vCPUs (AMD EPYC).", "Our DFT code, PBEsol+U relaxation, 2 runs (14 atoms, spin-polarised): 14 s (84 k-points, 2 steps) and 19 s (48 k-points, 9 steps) on 16 vCPUs (AMD EPYC).", "Our DFT code, PBEsol+U single point with band energies, 2 runs (14 atoms, 196 k-points, spin-polarised): 20 s (bands at 89 k-points) and 36 s (bands at 343 k-points) on 16 vCPUs (AMD EPYC).", "Our DFT code, PBEsol+U DFPT permittivity and Born charges with their ground state (14 atoms, 100 k-points, further k-points of its own for the field's response, spin-polarised): 80 s on 16 vCPUs (AMD EPYC).", "phonopy, phonon spectrum and thermal properties from given force constants (14 atoms): 5 s on 4 vCPUs (AMD EPYC).", "phonopy, phonon density of states from given force constants (14 atoms): 3 s on 4 vCPUs (AMD EPYC).", "Together these used 51 vCPU-hours."]}}